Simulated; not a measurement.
{"formula": "ZnInGaSe4", "space_group": "I-4", "property": "second-order optical susceptibility", "method": {"name": "r²SCAN perturbation theory to third order, for the electrons at low frequency with the ions held, on the structure from r²SCAN+rVV10", "program": "The DFT code, with our own scripts for the figures over directions", "known_error": "In our tests on 17 crystals with gaps over 1.5 eV in r²SCAN, a main entry was typically 15% from the one measured with infrared light and at worst 3 times it, in NaNO₂, and small entries were far rougher."}, "notes": ["The response has local fields but no excitons, and keeps r²SCAN's own gap, which is about 1.7 eV on its k-mesh, though a mesh can miss the band edges.", "d is half of χ⁽²⁾, in Voigt's notation with x, y and z along a, b and c. Symmetry, and Kleinman's at low frequency, gives the entries that aren't listed, and all change sign in the inverted crystal.", "A powder's d is Kurtz and Perry's root mean square over orientations, which ignores phase matching. The largest d is a size, without its sign.", "Miller's ratio is the powder's d over the cube of the mean linear susceptibility.", "The remaining notes are on the crystal's structure and ground state.", "The gap in r²SCAN+rVV10 is typically 20 to 30% too narrow, by our tests."], "values": {"powder_d_pm_per_V": 32.7, "largest_d_with_pump_and_harmonic_polarised_alike_pm_per_V": 44.7, "light_polarised_for_that_d": "at θ = 55° from z and φ = −41° from x", "d_pm_per_V": {"d14": 38.3, "d31": -5.27}, "refractive_indices_for_light_polarised": {"across c": 2.637, "along c": 2.621}, "miller_ratio_pm_per_V": 0.157}, "structure": {"cell": {"a": 5.556, "c": 11.401}, "sites": [["Zn", "2a", 0, 0, 0], ["In", "2c", 0, 0.5, 0.25], ["Ga", "2b", 0, 0, 0.5], ["Se", "8g", 0.2193, 0.2733, 0.6261]], "relaxed_in": "r²SCAN+rVV10", "starting_structure": "a calculated one, made by putting other elements into a structure from the Materials Project or the Crystallography Open Database and relaxing it with the learned potential PET-OMat"}, "ground_state": {"method": "r²SCAN+rVV10", "program": "dft", "energy_above_hull_meV_per_atom": 3, "magnetic_order": "none"}, "run_times": {"this_property": ["r²SCAN DFPT Raman tensors and χ⁽²⁾ with their ground state (7 atoms, 4×4×4 k-mesh, 8×8×8 k-mesh for the density and further k-points of its own for the field's response): 7.1 min on 16 vCPUs (Intel Xeon)."]}}